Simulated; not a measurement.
{"material": "amorphous Ta₀.₈Mg₀.₂O₂.₂ on SiGe₃", "family": "amorphous insulators on silicon, germanium and other cubic channels", "design": {"channel": "SiGe3", "host": "Ta", "guest": "Mg", "share": 0.2, "nitrogen": 0}, "what": "one cell of amorphous Ta₀.₈Mg₀.₂O₂.₂", "formula": "Mg6Ta24O66", "method": "Quenched from the melt with the learned potential PET-MAD, which also gave the vibrations, and relaxed with its cell in r²SCAN (our DFT code). The gap with vibrations is from one snapshot, so its difference from the gap at rest is noisy. A gap is at Γ. It passes over one filled level for every 20 anions, and up to as many empty ones that are spread over fewer than ten atoms. The optical permittivity is from r²SCAN in VASP.", "check_against_measurements": {"summary": "This method failed its check, against internal photoemission from one group on 12 channels and photoemission from seven groups on silicon. Between channels, a change in the insulator's conduction edge over the channel's valence edge was 0.68 eV off (root mean square), where 0.5 was allowed and predicting no change gives 0.70. A change of insulator was 0.69 eV off for electrons, against 0.64, and 0.87 for holes, against 0.92. Without silica, both were about twice as far off as predicting no change. Against internal photoemission, the conduction edges of insulators other than silica lay 0.5 eV too low on silicon, on average, and 0.5 eV too high on germanium. Barriers for holes were 0.7 eV too high on average, and Al₂O₃'s and HfO₂'s on silicon 0.9 to 2.3 eV too high. Nine of the alloy channels weren't compared, SiGe among them. The channel's gap, which the barrier for electrons subtracts, is unchecked, as are the density, the permittivity and the bonds.", "properties": {}}, "caveats": ["By our own rule, a cell is partly crystallised if its cations' strongest Bragg peak is over half a perfect crystal's. Glassy ones have 0.15 to 0.4 of it, and some lie between.", "The hybrid's gaps of these glasses can miss those of real films by about 2 eV either way. Silica's is 9.9 eV against a measured 8.9 (Afanas'ev and Stesmans, 2000)."], "quench_ps": 14.4, "partly_crystallised": false, "density_g_cm3": 6.882, "optical_permittivity_zz": 3.911, "gap_ev": {"r2scan": 4.046, "hse06": 5.116, "dielectric_dependent_pbe0": 5.937, "dielectric_dependent_pbe0_with_vibrations": 5.827}, "cations": {"Mg": {"anions_around": 5.333, "median_bond_angstrom": 2.058}, "Ta": {"anions_around": 5.833, "median_bond_angstrom": 1.959}}, "largest_force_left_ev_angstrom": 0.05, "structure_from_learned_potential": {"lattice_angstrom": [[11.051, 0.0, 0.0], [0.0, 11.051, 0.0], [0.0, 0.0, 11.051]], "sites_fractional": [["Mg", 0.9972, 0.4072, 0.465], ["O", 0.2089, 0.5977, 0.4076], ["O", 0.086, 0.9927, 0.276], ["O", 0.3516, 0.1899, 0.9677], ["Ta", 0.1412, 0.9404, 0.8559], ["Ta", 0.5524, 0.6391, 0.9047], ["Ta", 0.4947, 0.3828, 0.4152], ["Ta", 0.9915, 0.9279, 0.4141], ["O", 0.5728, 0.7324, 0.2712], ["O", 0.5108, 0.5621, 0.7253], ["O", 0.8775, 0.2949, 0.3816], ["Ta", 0.8932, 0.3266, 0.2074], ["O", 0.5875, 0.2483, 0.9685], ["O", 0.9172, 0.7877, 0.3199], ["O", 0.9703, 0.2159, 0.1051], ["Ta", 0.6284, 0.1517, 0.0919], ["Ta", 0.3107, 0.0097, 0.6001], ["O", 0.3104, 0.3299, 0.7459], ["Mg", 0.436, 0.5063, 0.1057], ["O", 0.9437, 0.8164, 0.5415], ["O", 0.0467, 0.4113, 0.2746], ["O", 0.2914, 0.0917, 0.4547], ["O", 0.628, 0.4234, 0.5216], ["O", 0.5845, 0.9922, 0.3117], ["O", 0.1691, 0.3719, 0.4926], ["Mg", 0.2511, 0.6922, 0.0448], ["O", 0.557, 0.2828, 0.7257], ["O", 0.3023, 0.8652, 0.1092], ["Ta", 0.876, 0.1579, 0.4922], ["Ta", 0.0599, 0.6161, 0.8583], ["Mg", 0.8092, 0.5583, 0.9865], ["O", 0.6551, 0.7641, 0.9331], ["O", 0.0043, 0.054, 0.5365], ["O", 0.0917, 0.4419, 0.7194], ["Ta", 0.6687, 0.4831, 0.6822], ["Ta", 0.3404, 0.0266, 0.0342], ["O", 0.9756, 0.579, 0.4978], ["Ta", 0.941, 0.0803, 0.9906], ["O", 0.9344, 0.4811, 0.8744], ["O", 0.7863, 0.3646, 0.7189], ["Ta", 0.9516, 0.775, 0.1434], ["O", 0.1516, 0.8428, 0.4273], ["O", 0.3231, 0.9517, 0.8835], ["O", 0.5005, 0.1819, 0.2085], ["O", 0.6144, 0.5574, 0.0653], ["O", 0.9366, 0.9305, 0.0906], ["Ta", 0.6737, 0.6031, 0.2217], ["O", 0.5082, 0.2128, 0.4474], ["O", 0.1422, 0.0457, 0.9948], ["O", 0.5518, 0.4751, 0.2774], ["O", 0.9717, 0.977, 0.854], ["O", 0.344, 0.3639, 0.3202], ["Ta", 0.8445, 0.6841, 0.4849], ["O", 0.2715, 0.5435, 0.1651], ["Ta", 0.2241, 0.893, 0.2673], ["Ta", 0.4374, 0.2942, 0.8615], ["O", 0.4999, 0.9915, 0.5316], ["O", 0.69, 0.5289, 0.8527], ["O", 0.516, 0.0108, 0.0324], ["O", 0.7416, 0.2393, 0.1879], ["O", 0.4961, 0.7154, 0.5103], ["O", 0.86, 0.0421, 0.3663], ["O", 0.6187, 0.0274, 0.7677], ["O", 0.1412, 0.7853, 0.9161], ["O", 0.7727, 0.0797, 0.0089], ["Ta", 0.5721, 0.1218, 0.6462], ["O", 0.7691, 0.5837, 0.3641], ["Ta", 0.2452, 0.4322, 0.6283], ["Mg", 0.566, 0.9083, 0.8855], ["Ta", 0.4116, 0.6995, 0.653], ["O", 0.9608, 0.2141, 0.8651], ["Ta", 0.5618, 0.8426, 0.4026], ["O", 0.4218, 0.6641, 0.0069], ["O", 0.9593, 0.6718, 0.0014], ["O", 0.1211, 0.761, 0.1863], ["Ta", 0.9497, 0.3454, 0.7634], ["O", 0.3154, 0.8378, 0.6161], ["O", 0.0586, 0.6943, 0.7137], ["Ta", 0.4381, 0.082, 0.3398], ["O", 0.3811, 0.8954, 0.3535], ["O", 0.7895, 0.7041, 0.1455], ["O", 0.2668, 0.6044, 0.651], ["O", 0.171, 0.0081, 0.6974], ["O", 0.9597, 0.2813, 0.5974], ["O", 0.7124, 0.818, 0.4647], ["Mg", 0.1205, 0.6968, 0.5427], ["O", 0.3985, 0.1135, 0.6995], ["O", 0.7293, 0.1404, 0.5715], ["Ta", 0.2107, 0.4721, 0.3038], ["O", 0.7564, 0.6139, 0.6203], ["O", 0.3066, 0.0597, 0.2152], ["O", 0.4771, 0.7759, 0.7898], ["O", 0.3963, 0.4465, 0.5352], ["O", 0.8268, 0.4644, 0.1428], ["O", 0.4443, 0.4366, 0.9379], ["O", 0.2003, 0.5624, 0.9181]]}, "structure_after_r2scan": {"lattice_angstrom": [[11.355, -0.359, -0.113], [-0.359, 10.799, -0.06], [-0.113, -0.06, 10.923]], "sites_fractional": [["Mg", 0.9937, 0.4221, 0.4596], ["O", 0.2036, 0.6085, 0.4177], ["O", 0.0934, 0.9983, 0.2826], ["O", 0.3563, 0.1779, 0.9517], ["Ta", 0.1296, 0.9056, 0.8352], ["Ta", 0.5517, 0.6358, 0.9081], ["Ta", 0.4803, 0.4001, 0.4243], ["Ta", 0.9998, 0.9437, 0.4231], ["O", 0.5753, 0.7503, 0.2583], ["O", 0.5162, 0.5508, 0.7312], ["O", 0.8729, 0.3016, 0.3762], ["Ta", 0.8972, 0.3081, 0.1971], ["O", 0.5889, 0.2464, 0.9608], ["O", 0.923, 0.7925, 0.3297], ["O", 0.9735, 0.1948, 0.0972], ["Ta", 0.6173, 0.1414, 0.084], ["Ta", 0.303, 0.9872, 0.5821], ["O", 0.312, 0.3235, 0.7395], ["Mg", 0.4356, 0.5037, 0.1147], ["O", 0.9428, 0.833, 0.5531], ["O", 0.05, 0.4118, 0.2742], ["O", 0.3004, 0.083, 0.4384], ["O", 0.6152, 0.4397, 0.5274], ["O", 0.5831, 0.0013, 0.2928], ["O", 0.1607, 0.3765, 0.4965], ["Mg", 0.2611, 0.6856, 0.0562], ["O", 0.5551, 0.2892, 0.7198], ["O", 0.2993, 0.8591, 0.1153], ["Ta", 0.8677, 0.1642, 0.4862], ["Ta", 0.0657, 0.6186, 0.8738], ["Mg", 0.8084, 0.5559, 0.994], ["O", 0.6536, 0.7687, 0.939], ["O", 0.0012, 0.0776, 0.5401], ["O", 0.0916, 0.4505, 0.73], ["Ta", 0.6714, 0.4816, 0.6911], ["Ta", 0.3214, 0.0091, 0.0136], ["O", 0.9757, 0.5941, 0.5104], ["Ta", 0.9227, 0.0677, 0.9768], ["O", 0.9269, 0.4937, 0.8644], ["O", 0.7802, 0.3601, 0.7208], ["Ta", 0.9605, 0.7746, 0.1527], ["O", 0.1595, 0.8699, 0.4532], ["O", 0.3118, 0.9181, 0.8683], ["O", 0.5066, 0.1972, 0.1994], ["O", 0.6141, 0.5516, 0.0758], ["O", 0.9393, 0.9268, 0.0885], ["Ta", 0.6674, 0.6193, 0.229], ["O", 0.5012, 0.2266, 0.4452], ["O", 0.1556, 0.0282, 0.9779], ["O", 0.537, 0.4899, 0.2866], ["O", 0.9726, 0.9595, 0.8478], ["O", 0.3312, 0.3647, 0.3356], ["Ta", 0.8465, 0.6928, 0.492], ["O", 0.2804, 0.5465, 0.1787], ["Ta", 0.2294, 0.9025, 0.2739], ["Ta", 0.4413, 0.2915, 0.8574], ["O", 0.5111, 0.9944, 0.5127], ["O", 0.6883, 0.53, 0.8626], ["O", 0.5078, 0.0047, 0.0209], ["O", 0.7497, 0.2146, 0.18], ["O", 0.5041, 0.7166, 0.5002], ["O", 0.867, 0.0422, 0.3619], ["O", 0.6156, 0.0301, 0.7594], ["O", 0.1351, 0.7768, 0.9548], ["O", 0.7623, 0.063, 0.9906], ["Ta", 0.5691, 0.1245, 0.6387], ["O", 0.7658, 0.5863, 0.3676], ["Ta", 0.2369, 0.4323, 0.6388], ["Mg", 0.5686, 0.9076, 0.8803], ["Ta", 0.42, 0.6754, 0.6408], ["O", 0.9472, 0.2086, 0.8549], ["Ta", 0.57, 0.8553, 0.4037], ["O", 0.425, 0.6603, 0.0089], ["O", 0.9623, 0.6584, 0.0154], ["O", 0.1211, 0.7611, 0.2094], ["Ta", 0.9414, 0.3486, 0.7616], ["O", 0.333, 0.8207, 0.6077], ["O", 0.086, 0.7419, 0.7392], ["Ta", 0.4444, 0.0879, 0.329], ["O", 0.3845, 0.8902, 0.3491], ["O", 0.7987, 0.6962, 0.1489], ["O", 0.2609, 0.6068, 0.6741], ["O", 0.173, 0.9908, 0.6833], ["O", 0.9509, 0.2995, 0.5932], ["O", 0.717, 0.8263, 0.4614], ["Mg", 0.1313, 0.7091, 0.5553], ["O", 0.3996, 0.098, 0.681], ["O", 0.7216, 0.1442, 0.5587], ["Ta", 0.2078, 0.4764, 0.3143], ["O", 0.7628, 0.6194, 0.6296], ["O", 0.3144, 0.0621, 0.2047], ["O", 0.4846, 0.7621, 0.781], ["O", 0.3884, 0.4844, 0.544], ["O", 0.8464, 0.4403, 0.1216], ["O", 0.4437, 0.4336, 0.9437], ["O", 0.186, 0.5483, 0.9427]]}, "run_times": ["r²SCAN and HSE06 on the channel's crystal in our DFT code (8 atoms): 227 s on 16 vCPUs (AMD EPYC).", "melt, quench and vibrations of the glass with PET-MAD, 6 runs (96 atoms): 1,979 to 2,067 s each on 4 vCPUs (AMD EPYC).", "r²SCAN relaxation of the glass in our DFT code, 6 runs (96 atoms): 147 to 316 s each on 16 vCPUs (AMD EPYC).", "levels of the glass in our DFT code, once with HSE06 and twice with dielectric-dependent PBE0, 6 runs (96 atoms): 260 to 437 s each on 16 vCPUs (AMD EPYC, Intel Xeon).", "melt and quench of the insulator on the channel with PET-MAD, 10 runs (232 atoms): 490 to 1,484 s each on 16 vCPUs (AMD EPYC, Intel Xeon).", "r²SCAN relaxation of the stack in our DFT code, 10 runs (232 atoms): 252 to 480 s each on 16 vCPUs (AMD EPYC, Intel Xeon)."]}